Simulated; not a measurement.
{"formula": "Hf5CuPb3", "space_group": "P6_3/mcm", "property": "relaxed structure and formation energy", "method": {"name": "r²SCAN", "program": "our DFT code", "known_error": "On alloys and other crystals with few anions or none in our tests, it missed measured formation enthalpies by 0.05 eV per atom and volumes by 1.5% on average. Its competing phases and elements may have used any of our builds. Put on one zero, their energies agreed within 0.13 meV per atom in nine of ten, but about one magnetic run in fifty ended in another state."}, "notes": ["A learned potential took the relaxation's first steps, and DFT finished it. No distortion of lower symmetry was looked for, except any that an order of spins or orbitals brings, so the crystal may be unstable against one.", "The values with spin–orbit coupling rest on a further run, with no atom moved. All the others leave it out. In our tests on six compounds, our DFT code and VASP differed by 0.01 eV per atom on average in the coupling's effect on the formation energy.", "The hull is built from a list of measured and predicted phases of these elements, in the same method. Most of those were relaxed by a learned potential and then loosely by DFT, which in a few left the potential's cell as it was.", "In our tests the cohesive energies of 22 transition metals missed by 0.4 eV per atom on average, and a compound carries its elements' errors in proportion.", "Without spin–orbit coupling, which lowers free atoms of Tl, Pb, Bi and Po, the cohesive energy is too high.", "The states at the Fermi level are averaged over about 0.1 eV.", "A label such as Hf1 counts that element's sites, in the structure's order.", "The formation energy is relative to hcp Hf, fcc Cu and fcc Pb.", "Our list of phases has no other structure of this formula, so none was compared."], "structure": {"cell": {"a": 8.662, "c": 5.854}, "sites": [["Hf", "4d", "1/3", "2/3", 0], ["Hf", "6g", 0.2554, 0, 0.25], ["Cu", "2b", 0, 0, 0], ["Pb", "6g", 0.6114, 0, 0.25]], "relaxed_in": "r²SCAN", "before_relaxation": {"source": "a calculated one from the Materials Project", "space_group": "P6_3/mcm", "cell": {"a": 8.64, "c": 5.855}, "sites": [["Hf", "4d", "1/3", "2/3", 0], ["Hf", "6g", 0.2543, 0, 0.25], ["Cu", "2b", 0, 0, 0], ["Pb", "6g", 0.611, 0, 0.25]]}}, "values": {"formation_energy_eV_per_atom": -0.176, "energy_above_hull_meV_per_atom": 0, "cohesive_energy_eV_per_atom": 5.08, "band_gap_eV": 0.0, "states_at_fermi_level_per_eV_per_atom": 0.68, "unenhanced_sommerfeld_coefficient_mJ_per_K2_per_mol_of_atoms": 1.61, "density_g_per_cm3": 13.77, "volume_Å3_per_atom": 21.13, "magnetic_order": "none", "formation_energy_with_spin_orbit_eV_per_atom": -0.19, "band_gap_with_spin_orbit_eV": 0.0, "states_at_fermi_level_with_spin_orbit_per_eV_per_atom": 0.69, "dimensions_of_bonding": 3, "is_polar": false, "nearest_neighbours_Å": {"Hf–Cu": 2.65, "Hf–Hf": 2.93, "Hf–Pb": 2.96}, "neighbours": {"Hf1": "8 Hf (2 at 2.93 and 6 at 3.59 Å) and 6 Pb at 3.05 Å", "Hf2": "2 Cu at 2.65 Å (67° apart), 5 Pb (2 at 2.96, 1 at 3.08 and 2 at 3.15 Å) and 8 Hf (4 at 3.59 and 4 at 3.67 Å)", "Cu": "6 Hf at 2.65 Å and 2 Cu at 2.93 Å", "Pb": "9 Hf at 2.96 to 3.15 Å and 2 Pb at 3.51 Å"}, "shortest_distances_of_other_pairs_Å": {"Cu–Pb": 3.67}, "lowest_mixture_of_other_formulas": [{"formula": "Hf10CuPb7", "space_group": "P-31m", "share_of_atoms": 0.857, "formation_energy_eV_per_atom": -0.161, "structure_is_by_analogy": true}, {"formula": "Hf2Cu", "space_group": "I4/mmm", "share_of_atoms": 0.081, "formation_energy_eV_per_atom": -0.153, "structure_is_from": "the Materials Project"}, {"formula": "Hf7Cu10", "space_group": "Cmce", "share_of_atoms": 0.062, "formation_energy_eV_per_atom": -0.19, "structure_is_from": "the Materials Project"}], "energy_above_that_mixture_meV_per_atom": -13}, "notes_on_the_results": {"notes": ["The relaxed crystal is itself among the listed phases, one from the Materials Project, and the Materials Project or the COD lists a sample in its space group.", "No lower state came from starting with parallel or opposed spins."]}, "run_times": {"relaxation_and_ground_state": ["Our DFT code, r²SCAN single point, 11 runs (18 atoms): from 16 s to 3.1 min (both of those: 96 k-points, spin-polarised, light settings) on 4 vCPUs, summing to 12 min.", "Our DFT code, r²SCAN single point (18 atoms, 96 k-points, spin-polarised, light settings): 5 s on one H100 GPU.", "Our DFT code, r²SCAN relaxation, 2 runs (18 atoms): 48 s (324 k-points, 4 steps) and 73 s (175 k-points, 6 steps) on 4 vCPUs.", "Our DFT code, r²SCAN single point with band energies (18 atoms, 175 k-points, bands at 78 k-points): 36 s on 4 vCPUs (AMD EPYC 9R45).", "Our DFT code, r²SCAN single point with density of states (18 atoms, 80 k-points, 640-point k-mesh for the density of states): 26 s on 4 vCPUs (AMD EPYC 9R45).", "Our DFT code, r²SCAN+SOC single point with density of states (18 atoms, 80 k-points, 640-point k-mesh for the density of states): 5 s on one H100 GPU.", "Together these used 58 vCPU-minutes and 10 s of an H100."]}}